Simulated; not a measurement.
{"material": "AgTaO₃/CaHfO₃ on SrTiO₃(001)", "family": "junctions of perovskite oxides", "design": {"substrate": "SrTiO3", "face": "001", "first": "AgTaO3", "second": "CaHfO3"}, "junction": "AgTaO₃/CaHfO₃ on SrTiO₃(001)", "structure": "perovskite", "substrate": "SrTiO₃", "face": "(001)", "method": {"program": "dft", "version": "0.2.0 for most permittivities and relaxations of superlattices", "settings": "PAW at 520 eV. Each layer is relaxed in r²SCAN as a strained bulk crystal. Its band edges are those of a dielectric-dependent hybrid, which is PBE0 with its share of exact exchange set once to the inverse of the layer's electronic permittivity in r²SCAN. r²SCAN adds the shifts from a finer k-mesh and from spin–orbit coupling. The potentials at the atoms of an r²SCAN superlattice line up the two layers, whose middles are held while the interfaces relax, and the barriers are the mean of its two interfaces'."}, "check_against_measurements": {"summary": "The barrier for holes was compared with five measured junctions (Schafranek et al., 2011; Treske et al., 2015; Baniecki et al., 2017; Kim et al., 2019; Hoffmann et al., 2026), which are too few for a verdict. Two of the five are photoemission values that their authors think 0.3 and 0.4 eV too small, and two more junctions were left out since laboratories disagree. Its mean error was 0.58 eV in a value, more than the measured values' mean size of 0.34 eV, and 0.43 eV in a change between two junctions, which beats predicting no change (0.73 eV) only through one of the five. Two barriers calculated as 1.1 eV were measured as 0.16 and 0.30 eV, and one calculated as −0.54 eV as 0.15 eV. HSE06, which hadn't been chosen beforehand, did better on the same five, with 0.37 eV in a value and 0.16 eV in a change. The barrier for electrons did worse than predicting no change, with a mean error of 1.2 eV on six junctions, whose values were derived from valence offsets and gaps, or from tunnelling fits that their authors call underestimates (Kim et al., 2017 and 2019; Cho et al., 2021). Alloys and the gaps are unchecked.", "properties": {"barrier for holes": {"bar": "missed, with too few cases, an error in a change of 0.43 eV, against a bar of 0.35 and 0.73 for predicting no change, and an error in a value of 0.58 eV, against a bar of 0.17", "least_change_taken_as_resolved": "0.75 eV"}}, "failed": {"barrier for electrons": "an error in a change of 0.83 eV, against a bar of 0.13 and 0.27 for predicting no change"}}, "warnings": "An alloy is one small ordered cell, the interfaces are undoped, and the atoms don't vibrate. Whether a layer could be grown, or would relax its strain, separate or take another structure, is untested. Each bulk layer keeps a centre of inversion, so a ferroelectric is calculated unpolarised. The superlattice's free planes can polarise. In five junctions with a titanate, barring their moves in the plane changed the r²SCAN line-up by up to 0.05 eV. Relaxed in the DFT code's r²SCAN, eleven alloys' lattice constants lay from 0.1% below to 0.8% above the interpolated ones, so an alloy's strains can be out by that much. Two B cations in equal amounts are in rock-salt order, whose gap may be far from a random alloy's. The layers share an AO plane at one interface and a BO₂ plane at the other, and the barriers are the mean of the two. Those planes leave no charge even where the cations' valences differ, so any electron gas is left out.", "definitions": "The barrier for electrons is the second layer's conduction edge less the first's, and that for holes is the first's valence edge less the second's. Of the four methods, the last is the result, and the only one that the check against measurements speaks of. The substrate only sets the lattice in the plane. Strain is positive under tension, against a lattice that in an alloy is interpolated linearly between calculated ones.", "barriers_from_the_first_layer_into_the_second_eV": {"r²SCAN": {"electrons": 2.229, "holes": 0.395}, "HSE06": {"electrons": 2.33, "holes": 0.327}, "dielectric-dependent hybrid": {"electrons": 2.548, "holes": 0.803}, "that hybrid with spin–orbit coupling": {"electrons": 2.54, "holes": 0.887}}, "calculated_alignment": "straddling (type I)", "layers": [{"material": "AgTaO₃", "is_an_ordered_model_of_an_alloy": false, "strains_along_the_cell_vectors_in_the_plane_percent": [-0.54, -0.54], "principal_strains_in_the_plane_percent": [-0.54, -0.54], "strain_along_the_growth_percent": 0.44, "mean_bonds_A": {"Ta–O": 1.987}, "mean_B_O_B_angles_degrees": {"in the plane": 159.7, "across the plane": 163.9}, "electronic_permittivity_r2scan": 5.94, "share_of_exact_exchange": 0.168, "orbitals_of_the_edges_r2scan": {"valence": {"O 2p": 0.431, "Ag 4d": 0.563}, "conduction": {"Ta 5d": 1.0}}, "gap_eV": {"r²SCAN": 2.304, "HSE06": 3.408, "dielectric-dependent hybrid": 3.41, "that hybrid with spin–orbit coupling": 3.285}, "structure_before_relaxing_A": {"symbols": ["O", "O", "O", "O", "O", "O", "O", "O", "O", "O", "O", "O", "Ta", "Ta", "Ta", "Ta", "Ag", "Ag", "Ag", "Ag"], "cell": [[5.524, 0.0, 0.0], [0.0, 5.524, 0.0], [0.0, 0.0, 7.879565]], "positions": [[1.2429, 1.5191, -0.197003], [4.0049, 1.2429, 0.197003], [1.5191, 4.2811, -0.197003], [4.2811, 4.0049, 0.197003], [0.276181, 0.0, 1.969891], [2.485819, 2.762, 1.969891], [1.5191, 1.2429, 4.136785], [4.2811, 1.5191, 3.74278], [1.2429, 4.0049, 4.136785], [4.0049, 4.2811, 3.74278], [-0.276181, 0.0, 5.909673], [3.038181, 2.762, 5.909673], [0.0, 0.0, 0.0], [2.762, 2.762, 0.0], [0.0, 0.0, 3.939782], [2.762, 2.762, 3.939782], [2.762, 0.0, 1.969891], [0.0, 2.762, 1.969891], [2.762, 0.0, 5.909673], [0.0, 2.762, 5.909673]]}, "structure_after_relaxing_A": {"symbols": ["O", "O", "O", "O", "O", "O", "O", "O", "O", "O", "O", "O", "Ta", "Ta", "Ta", "Ta", "Ag", "Ag", "Ag", "Ag"], "cell": [[5.524, 0.0, 0.0], [0.0, 5.524, 0.0], [0.0, 0.136939, 7.888269]], "positions": [[1.178247, 1.719462, 7.688302], [3.940247, 1.179477, 0.199967], [1.583753, 4.481462, 7.688302], [4.345753, 3.941477, 0.199967], [0.27963, 0.034235, 1.972067], [2.48237, 2.796235, 1.972067], [1.583753, 1.247947, 4.144102], [4.345753, 1.650993, 3.744168], [1.178247, 4.009947, 4.144102], [3.940247, 4.412993, 3.744168], [5.24437, 0.102704, 5.916202], [3.04163, 2.864704, 5.916202], [0.0, 0.0, 0.0], [2.762, 2.762, 0.0], [0.0, 0.06847, 3.944135], [2.762, 2.83047, 3.944135], [2.748372, 0.034235, 1.972067], [0.013628, 2.796235, 1.972067], [2.775628, 0.102704, 5.916202], [-0.013628, 2.864704, 5.916202]]}}, {"material": "CaHfO₃", "is_an_ordered_model_of_an_alloy": false, "strains_along_the_cell_vectors_in_the_plane_percent": [-2.07, -2.07], "principal_strains_in_the_plane_percent": [-2.07, -2.07], "strain_along_the_growth_percent": 1.29, "mean_bonds_A": {"Hf–O": 2.067}, "mean_B_O_B_angles_degrees": {"in the plane": 144.8, "across the plane": 147.7}, "electronic_permittivity_r2scan": 4.1, "share_of_exact_exchange": 0.244, "orbitals_of_the_edges_r2scan": {"valence": {"O 2p": 0.979, "Hf 5p": 0.008, "Hf 4f": 0.01}, "conduction": {"O 2p": 0.039, "Hf 5d": 0.961}}, "gap_eV": {"r²SCAN": 4.928, "HSE06": 6.066, "dielectric-dependent hybrid": 6.76, "that hybrid with spin–orbit coupling": 6.712}, "structure_before_relaxing_A": {"symbols": ["O", "O", "O", "O", "O", "O", "O", "O", "O", "O", "O", "O", "Hf", "Hf", "Hf", "Hf", "Ca", "Ca", "Ca", "Ca"], "cell": [[5.524, 0.0, 0.0], [0.0, 5.524, 0.0], [0.0, 0.0, 8.077948]], "positions": [[1.2429, 1.5191, -0.201963], [4.0049, 1.2429, 0.201963], [1.5191, 4.2811, -0.201963], [4.2811, 4.0049, 0.201963], [0.27618, 0.0, 2.019487], [2.48582, 2.762, 2.019487], [1.2429, 1.5191, 4.240937], [4.0049, 1.2429, 3.837011], [1.5191, 4.2811, 4.240937], [4.2811, 4.0049, 3.837011], [-0.27618, 0.0, 6.058461], [3.03818, 2.762, 6.058461], [0.0, 0.0, 0.0], [2.762, 2.762, 0.0], [0.0, 0.0, 4.038974], [2.762, 2.762, 4.038974], [2.762, 0.0, 2.019487], [0.0, 2.762, 2.019487], [2.762, 0.0, 6.058461], [0.0, 2.762, 6.058461]]}, "structure_after_relaxing_A": {"symbols": ["O", "O", "O", "O", "O", "O", "O", "O", "O", "O", "O", "O", "Hf", "Hf", "Hf", "Hf", "Ca", "Ca", "Ca", "Ca"], "cell": [[5.524, 0.0, 0.0], [0.0, 5.524, 0.0], [0.0, 0.0, 8.079605]], "positions": [[1.069618, 1.689162, 7.64146], [3.831618, 1.072838, 0.438145], [1.692382, 4.451162, 7.64146], [4.454382, 3.834838, 0.438145], [0.550445, 0.196081, 2.019901], [2.211555, 2.958081, 2.019901], [1.069618, 1.689162, 4.477948], [3.831618, 1.072838, 3.601658], [1.692382, 4.451162, 4.477948], [4.454382, 3.834838, 3.601658], [4.973555, -0.196081, 6.059704], [3.312445, 2.565919, 6.059704], [-0.0, -0.0, -0.0], [2.762, 2.762, -0.0], [0.0, -0.0, 4.039803], [2.762, 2.762, 4.039803], [2.818303, -0.25566, 2.019901], [-0.056303, 2.50634, 2.019901], [2.705697, 0.25566, 6.059704], [0.056303, 3.01766, 6.059704]]}}], "superlattice": {"thicknesses_A": {"AgTaO₃": 21.7, "CaHfO₃": 26.3}, "atoms_held": [1, 3, 6, 8, 11, 14, 17, 20, 23, 26, 29, 31, 34, 36, 39, 42, 45, 48, 51, 53, 56, 59, 63, 66, 70, 73, 76, 79, 82, 85, 89, 92, 95, 98, 102, 105, 108, 111, 115, 118], "structure_before_relaxing_A": {"symbols": ["O", "O", "O", "O", "O", "O", "O", "O", "O", "O", "O", "O", "O", "O", "O", "O", "O", "O", "O", "O", "O", "O", "O", "O", "O", "O", "O", "O", "O", "O", "O", "O", "O", "Ta", "Ta", "Ta", "Ta", "Ta", "Ta", "Ta", "Ta", "Ta", "Ta", "Ta", "Ag", "Ag", "Ag", "Ag", "Ag", "Ag", "Ag", "Ag", "Ag", "Ag", "Ag", "O", "O", "O", "O", "O", "O", "O", "O", "O", "O", "O", "O", "O", "O", "O", "O", "O", "O", "O", "O", "O", "O", "O", "O", "O", "O", "O", "O", "O", "O", "O", "O", "O", "O", "O", "O", "O", "O", "O", "Hf", "Hf", "Hf", "Hf", "Hf", "Hf", "Hf", "Hf", "Hf", "Hf", "Hf", "Hf", "Hf", "Ca", "Ca", "Ca", "Ca", "Ca", "Ca", "Ca", "Ca", "Ca", "Ca", "Ca", "Ca", "Ca"], "cell": [[5.524, 0.0, 0.0], [0.0, 5.524, 0.0], [0.0, 0.376582, 47.951456]], "positions": [[1.178247, 1.959105, 47.751489], [1.178247, 1.719462, 7.688302], [1.178247, 1.856401, 15.576571], [3.940247, 1.316416, 8.088236], [3.940247, 1.453355, 15.976505], [1.583753, 4.721105, 47.751489], [1.583753, 4.481462, 7.688302], [1.583753, 4.618401, 15.576571], [4.345753, 4.078416, 8.088236], [4.345753, 4.215355, 15.976505], [0.27963, 0.034235, 1.972067], [0.27963, 0.171174, 9.860336], [0.27963, 0.308113, 17.748605], [2.48237, 2.796235, 1.972067], [2.48237, 2.933174, 9.860336], [2.48237, 3.070113, 17.748605], [1.583753, 1.247947, 4.144102], [1.583753, 1.384886, 12.032371], [1.583753, 1.521825, 19.92064], [4.345753, 1.650993, 3.744168], [4.345753, 1.787932, 11.632437], [4.345753, 1.924871, 19.520706], [1.178247, 4.009947, 4.144102], [1.178247, 4.146886, 12.032371], [1.178247, 4.283825, 19.92064], [3.940247, 4.412993, 3.744168], [3.940247, 4.549932, 11.632437], [3.940247, 4.686871, 19.520706], [5.24437, 0.102704, 5.916202], [5.24437, 0.239643, 13.804471], [3.04163, 2.864704, 5.916202], [3.04163, 3.001643, 13.804471], [3.04163, 3.138582, 21.69274], [0.0, -0.0, -0.0], [0.0, 0.136939, 7.888269], [0.0, 0.273878, 15.776538], [2.762, 2.898939, 7.888269], [2.762, 3.035878, 15.776538], [0.0, 0.06847, 3.944135], [0.0, 0.205409, 11.832404], [0.0, 0.342348, 19.720673], [2.762, 2.83047, 3.944135], [2.762, 2.967409, 11.832404], [2.762, 3.104348, 19.720673], [2.748372, 0.034235, 1.972067], [2.748372, 0.171174, 9.860336], [2.748372, 0.308113, 17.748605], [0.013628, 2.796235, 1.972067], [0.013628, 2.933174, 9.860336], [0.013628, 3.070113, 17.748605], [2.775628, 0.102704, 5.916202], [2.775628, 0.239643, 13.804471], [5.510372, 2.864704, 5.916202], [5.510372, 3.001643, 13.804471], [5.510372, 3.138582, 21.69274], [1.069618, 2.065744, 23.274496], [1.069618, 2.065744, 31.354101], [1.069618, 2.065744, 39.433706], [3.831618, 1.44942, 24.150786], [3.831618, 1.44942, 32.230391], [3.831618, 1.44942, 40.309996], [3.831618, 1.072838, 0.438145], [1.692382, 4.827744, 23.274496], [1.692382, 4.827744, 31.354101], [1.692382, 4.827744, 39.433706], [4.454382, 4.21142, 24.150786], [4.454382, 4.21142, 32.230391], [4.454382, 4.21142, 40.309996], [4.454382, 3.834838, 0.438145], [0.550445, 0.572663, 25.732542], [0.550445, 0.572663, 33.812147], [0.550445, 0.572663, 41.891752], [2.211555, 3.334663, 25.732542], [2.211555, 3.334663, 33.812147], [2.211555, 3.334663, 41.891752], [1.069618, 2.065744, 28.190589], [1.069618, 2.065744, 36.270194], [1.069618, 2.065744, 44.349799], [3.831618, 1.44942, 27.314299], [3.831618, 1.44942, 35.393904], [3.831618, 1.44942, 43.473509], [1.692382, 4.827744, 28.190589], [1.692382, 4.827744, 36.270194], [1.692382, 4.827744, 44.349799], [4.454382, 4.21142, 27.314299], [4.454382, 4.21142, 35.393904], [4.454382, 4.21142, 43.473509], [4.973555, 0.180501, 21.69274], [4.973555, 5.704501, 29.772345], [4.973555, 5.704501, 37.85195], [4.973555, 5.704501, 45.931555], [3.312445, 2.942501, 29.772345], [3.312445, 2.942501, 37.85195], [3.312445, 2.942501, 45.931555], [0.0, 0.376582, 23.712641], [0.0, 0.376582, 31.792246], [0.0, 0.376582, 39.871851], [2.762, 3.138582, 23.712641], [2.762, 3.138582, 31.792246], [2.762, 3.138582, 39.871851], [2.762, 2.762, -0.0], [0.0, 0.376582, 27.752444], [0.0, 0.376582, 35.832049], [0.0, 0.376582, 43.911654], [2.762, 3.138582, 27.752444], [2.762, 3.138582, 35.832049], [2.762, 3.138582, 43.911654], [2.818303, 5.644922, 25.732542], [2.818303, 5.644922, 33.812147], [2.818303, 5.644922, 41.891752], [5.467697, 2.882922, 25.732542], [5.467697, 2.882922, 33.812147], [5.467697, 2.882922, 41.891752], [2.705697, 0.632242, 21.69274], [2.705697, 0.632242, 29.772345], [2.705697, 0.632242, 37.85195], [2.705697, 0.632242, 45.931555], [0.056303, 3.394242, 29.772345], [0.056303, 3.394242, 37.85195], [0.056303, 3.394242, 45.931555]]}, "structure_after_relaxing_A": {"symbols": ["O", "O", "O", "O", "O", "O", "O", "O", "O", "O", "O", "O", "O", "O", "O", "O", "O", "O", "O", "O", "O", "O", "O", "O", "O", "O", "O", "O", "O", "O", "O", "O", "O", "Ta", "Ta", "Ta", "Ta", "Ta", "Ta", "Ta", "Ta", "Ta", "Ta", "Ta", "Ag", "Ag", "Ag", "Ag", "Ag", "Ag", "Ag", "Ag", "Ag", "Ag", "Ag", "O", "O", "O", "O", "O", "O", "O", "O", "O", "O", "O", "O", "O", "O", "O", "O", "O", "O", "O", "O", "O", "O", "O", "O", "O", "O", "O", "O", "O", "O", "O", "O", "O", "O", "O", "O", "O", "O", "O", "Hf", "Hf", "Hf", "Hf", "Hf", "Hf", "Hf", "Hf", "Hf", "Hf", "Hf", "Hf", "Hf", "Ca", "Ca", "Ca", "Ca", "Ca", "Ca", "Ca", "Ca", "Ca", "Ca", "Ca", "Ca", "Ca"], "cell": [[5.524, 0.0, 0.0], [0.0, 5.524, 0.0], [0.0, 0.376582, 47.951456]], "positions": [[1.130082, 1.886029, 47.47305], [1.178247, 1.719462, 7.688302], [1.175362, 1.85425, 15.588355], [3.940247, 1.316416, 8.088236], [3.945924, 1.464665, 15.984046], [1.567593, 4.716594, 47.463208], [1.583753, 4.481462, 7.688302], [1.577032, 4.617317, 15.556765], [4.345753, 4.078416, 8.088236], [4.333686, 4.221744, 15.968137], [0.336358, 0.05251, 1.941769], [0.27963, 0.171174, 9.860336], [0.278648, 0.254477, 17.749166], [2.413004, 2.800578, 2.018511], [2.48237, 2.933174, 9.860336], [2.456566, 3.095885, 17.74436], [1.585505, 1.242847, 4.170045], [1.583753, 1.384886, 12.032371], [1.591216, 1.547556, 19.949237], [4.343028, 1.629265, 3.73075], [4.345753, 1.787932, 11.632437], [4.349309, 1.967064, 19.459158], [1.194082, 4.021601, 4.17352], [1.178247, 4.146886, 12.032371], [1.21738, 4.363397, 20.013617], [3.97303, 4.390577, 3.722286], [3.940247, 4.549932, 11.632437], [3.874931, 4.785778, 19.56599], [5.236233, 0.104768, 5.912636], [5.24437, 0.239643, 13.804471], [3.054167, 2.866761, 5.925789], [3.04163, 3.001643, 13.804471], [3.118102, 3.026285, 21.631924], [-0.016302, -0.001332, -0.010321], [0.0, 0.136939, 7.888269], [-0.002639, 0.274257, 15.773656], [2.762, 2.898939, 7.888269], [2.758679, 3.041519, 15.772181], [0.009772, 0.061663, 3.951154], [0.0, 0.205409, 11.832404], [0.000352, 0.421176, 19.724462], [2.762842, 2.822836, 3.940169], [2.762, 2.967409, 11.832404], [2.759639, 3.19203, 19.719512], [2.742214, -0.002624, 1.975647], [2.748372, 0.171174, 9.860336], [2.735148, 0.333722, 17.717819], [0.017382, 2.750677, 1.967974], [0.013628, 2.933174, 9.860336], [0.016398, 3.097392, 17.743509], [2.780365, 0.098228, 5.91999], [2.775628, 0.239643, 13.804471], [5.509072, 2.861596, 5.915932], [5.510372, 3.001643, 13.804471], [5.493216, 3.233811, 21.793409], [1.046797, 2.134755, 23.451343], [1.069618, 2.065744, 31.354101], [1.070259, 2.065546, 39.433681], [3.86468, 1.488755, 24.055734], [3.831618, 1.44942, 32.230391], [3.83383, 1.452281, 40.314383], [3.841894, 0.964061, 0.155864], [1.830698, 4.964916, 23.383075], [1.692382, 4.827744, 31.354101], [1.691141, 4.828284, 39.433295], [4.423407, 4.291407, 24.232661], [4.454382, 4.21142, 32.230391], [4.452311, 4.215227, 40.316463], [4.530857, 3.787354, 0.155842], [0.556333, 0.569623, 25.743932], [0.550445, 0.572663, 33.812147], [0.550173, 0.571762, 41.891714], [2.233592, 3.344145, 25.74687], [2.211555, 3.334663, 33.812147], [2.210248, 3.334321, 41.886622], [1.098491, 2.053593, 28.204261], [1.069618, 2.065744, 36.270194], [1.044238, 2.086255, 44.329156], [3.849408, 1.454226, 27.299019], [3.831618, 1.44942, 35.393904], [3.831515, 1.446301, 43.485032], [1.696126, 4.818456, 28.208483], [1.692382, 4.827744, 36.270194], [1.711271, 4.848433, 44.328396], [4.483694, 4.200672, 27.340198], [4.454382, 4.21142, 35.393904], [4.454242, 4.213186, 43.495504], [5.139893, 0.372449, 21.640506], [4.973078, 5.710138, 29.776613], [4.973555, 5.704501, 37.85195], [5.033543, 5.73005, 45.954935], [3.324869, 2.940145, 29.779573], [3.312445, 2.942501, 37.85195], [3.266445, 2.950787, 45.917918], [0.058659, 0.356104, 23.741658], [0.0, 0.376582, 31.792246], [-0.001583, 0.377946, 39.86631], [2.750529, 3.162147, 23.748818], [2.762, 3.138582, 31.792246], [2.762472, 3.139566, 39.868965], [2.778994, 2.77442, -0.001787], [0.009899, 0.378929, 27.762741], [0.0, 0.376582, 35.832049], [0.014725, 0.375165, 43.897011], [2.78258, 3.146512, 27.763418], [2.762, 3.138582, 35.832049], [2.749592, 3.133531, 43.905327], [2.848279, 5.67057, 25.687578], [2.818303, 5.644922, 33.812147], [2.821795, 5.643111, 41.89596], [5.48773, 2.88298, 25.721939], [5.467697, 2.882922, 33.812147], [5.464364, 2.884811, 41.899076], [2.819253, 0.548706, 21.711348], [2.705169, 0.636427, 29.774669], [2.705697, 0.632242, 37.85195], [2.724099, 0.610276, 45.952618], [0.067252, 3.397505, 29.763485], [0.056303, 3.394242, 37.85195], [0.030716, 3.373201, 45.954043]]}}, "run_times": ["r²SCAN relaxation of a strained layer in the DFT code, 4 runs (20 atoms): 31 to 57 s each on 16 vCPUs (AMD EPYC, Intel Xeon).", "r²SCAN bands and permittivity of a strained layer in the DFT code, 2 runs (20 atoms): 65 to 121 s each on 16 vCPUs (AMD EPYC, Intel Xeon).", "r²SCAN, HSE06, dielectric-dependent hybrid and spin–orbit levels of a strained layer in the DFT code, 2 runs (20 atoms): 78 to 189 s each on 16 vCPUs (AMD EPYC).", "r²SCAN relaxation of the superlattice (120 atoms): 385 s on 16 vCPUs (Intel Xeon)."]}